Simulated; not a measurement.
{"formula": "SrEuH2I2", "space_group": "P4mm", "property": "orbital make-up of the electronic states", "method": {"name": "r²SCAN+rVV10, with Löwdin's projections of the states", "program": "our DFT code", "known_error": "In our tests on 61 crystals, our DFT code and VASP agreed within 0.05 eV on a centre and 1 point on a share nine times in ten, but another choice of orbitals often changes a share by 10 to 60% of itself, and typically moves a centre by 0.1 eV, or by 0.3 for an early metal's d and 0.7 for a metal's p."}, "notes": ["Our DFT code projects the states on free atoms' orbitals, made orthogonal by Löwdin's method, and our own script averages over energy, so counts and shares are approximate.", "A shell's centre is the mean energy of the middle 80% of its filled states, over all its element's atoms, and its marks are the means around their 10% and 90% points. Its count includes its share of the bonds, so a formally empty shell has one too.", "Energies are from the valence-band top, and states are counted down to −12 eV, or −17 for Eu 5d and I 5p. A shell may have gaps between its marks, so its centre is a mean and needn't be a level. Weight in a distant band can pull a mark far out, and the centre too.", "The shares of the highest filled and the lowest empty state are means over any states that are degenerate with them. Those within 0.3 eV can differ, since a flatter band nearby can outweigh that state.", "The rest of the states lies in shells that aren't named, such as most elements' outer s, or in no orbital, as between the atoms. At the lowest empty state it is so large that the named shells are a poor description. Most metals' empty p shells aren't projected on, so their neighbours' counts and shares take in part of that weight.", "The empty d shell of Sr is projected on for the shares, and not for the counts.", "The d shells of Sr and Eu are wide enough to take in part of the neighbours' states, so their weight in the filled states can be too high.", "These states are calculated without spin–orbit coupling, which would split Eu 4f and I 5p.", "The remaining notes are on the crystal's structure and ground state.", "r²SCAN can make the volume of a compound of divalent Eu 5% too small.", "r²SCAN puts europium's filled 4f states too high, so the real gap may be much wider than r²SCAN's.", "With spin–orbit coupling a gap in r²SCAN+rVV10 is usually too narrow, so it needn't be nearer the real one than the gap without.", "r²SCAN+rVV10 can choose the wrong magnetic order, or give one to a crystal that really has none."], "caution": "The crystal's structure or ground state is in some doubt; see the notes after the results.", "values": {"filled_shells": {"Eu 5d": {"electrons_per_atom": 1.4, "centre_eV": null, "lower_mark_eV": null, "upper_mark_eV": -3.1}, "Eu 4f": {"electrons_per_atom": 7.0, "centre_eV": -0.07, "lower_mark_eV": -0.1, "upper_mark_eV": 0.0}, "H 1s": {"electrons_per_atom": 1.4, "centre_eV": -4.03, "lower_mark_eV": -5.6, "upper_mark_eV": -3.1}, "I 5p": {"electrons_per_atom": 5.5, "centre_eV": -4.15, "lower_mark_eV": -5.4, "upper_mark_eV": -3.2}}, "shares_within_0.3_eV_of_the_valence_band_top_percent": {"Eu 4f": 99, "Eu 5d": 1}, "shares_within_0.3_eV_of_the_conduction_band_bottom_percent": {"Eu 5d": 39, "Sr 4d": 19, "I 5p": 5, "H 1s": 1, "the rest": 36}, "shares_of_the_highest_filled_state_percent": {"Eu 4f": 95, "I 5p": 2, "Eu 5d": 1, "H 1s": 1, "Sr 4d": 1}, "shares_of_the_lowest_empty_state_percent": {"Eu 5d": 36, "Sr 4d": 18, "I 5p": 4, "the rest": 42}, "other_spins_edge_below_the_valence_band_top_eV": 2.33, "other_spins_edge_above_the_conduction_band_bottom_eV": 0.44, "top_and_bottom_have_opposite_spins": false}, "structure": {"cell": {"a": 4.253, "c": 8.378}, "sites": [["Sr", "1a", 0, 0, 0], ["Eu", "1b", 0.5, 0.5, 0.3061], ["H", "2c", 0.5, 0, 0.1563], ["I", "1a", 0, 0, 0.4805], ["I", "1b", 0.5, 0.5, 0.8199]], "relaxed_in": "r²SCAN+rVV10", "starting_structure": "a calculated one from the Open Quantum Materials Database"}, "ground_state": {"method": "r²SCAN+rVV10", "program": "our DFT code", "energy_above_hull_meV_per_atom": 3, "magnetic_order": "ferromagnetic", "kind_of_order_is_decided_in_this_method": false}, "notes_on_the_results": {"notes": ["Part of Eu 5d lies far down, among the s bands, which pull its lower mark down to −10.7 eV, and can pull its centre too, which comes out at −4.42 eV, so neither is given as a value.", "The remaining notes are on the crystal's structure and ground state.", "The magnetic order is undecided, since the lowest states are too close to rank with confidence.", "The gap depends on the order: in r²SCAN+rVV10 and on the same k-points, another state, with opposed spins and no net moment, has a gap that is 0.21 eV wider."]}, "run_times": {"this_property": ["Our DFT code, r²SCAN+rVV10 single point with density of states, 2 runs (6 atoms, 196 k-points, 1,183-point k-mesh for the density of states, spin-polarised): 19 to 33 s each on 16 vCPUs (Intel Xeon).", "Of these, the runs added for the analysis of the shells (methods run: r²SCAN+rVV10) used 5.1 vCPU-minutes.", "Of these, the runs added for the analysis of the band edges (methods run: r²SCAN+rVV10) used 8.8 vCPU-minutes.", "A calculation may also rest on runs that weren't added for it."]}}